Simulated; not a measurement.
{"formula": "CsSrRhO3", "space_group": "C2/m", "property": "relaxed structure and formation energy", "method": {"name": "r²SCAN", "program": "dft", "known_error": "On oxides and halides in our tests, it missed measured formation enthalpies by 0.07 eV per atom and volumes by 1% on average. Its competing phases and elements may have used any of our builds. Put on one zero, their energies agreed within 0.13 meV per atom in nine of ten, but about one magnetic run in fifty ended in another state."}, "notes": ["A learned potential took the relaxation's first steps, and DFT finished it. No distortion of lower symmetry was looked for, except any that an order of spins or orbitals brings, so the crystal may be unstable against one.", "The hull is built from a list of measured and predicted phases of these elements, in the same method. Most of those were relaxed by a learned potential and then loosely by DFT, which in a few left the potential's cell as it was.", "In our tests the cohesive energies of 22 transition metals missed by 0.4 eV per atom on average, and a compound carries its elements' errors in proportion.", "The states at the Fermi level are averaged over about 0.1 eV.", "A label such as O1 counts that element's sites, in the structure's order.", "The formation energy is relative to bcc Cs, fcc Sr (ferromagnetic in r²SCAN, unlike the real metal; the moments lower that metal by about 8 meV per Sr atom), fcc Rh and O₂ molecules.", "Our list of phases has no other structure of this formula, so none was compared.", "Without a U, r²SCAN can turn an insulating oxide or halide with moments into a metal.", "The calculation leaves out spin–orbit coupling, which is strong on Rh, and can change or remove the moments, and with them the order and any gap.", "r²SCAN can give a metal moments that are too large, or that the real one lacks, and can choose the wrong order."], "values": {"formation_energy_eV_per_atom": -1.764, "energy_above_hull_meV_per_atom": 43, "cohesive_energy_eV_per_atom": 4.5, "band_gap_eV": 0.0, "states_at_fermi_level_per_eV_per_atom": 0.3, "unenhanced_sommerfeld_coefficient_mJ_per_K2_per_mol_of_atoms": 0.72, "density_g_per_cm3": 5.69, "volume_Å3_per_atom": 18.07, "magnetic_order": "antiferromagnetic", "kind_of_order_is_decided_in_this_method": true, "net_moment_μB_per_formula_unit": 0.0, "dimensions_of_bonding": 3, "is_polar": false, "nearest_neighbours_Å": {"Rh–O": 1.91, "Sr–O": 2.55, "Cs–O": 2.95}, "neighbours": {"Cs": "7 O at 2.95 to 3.21 Å", "Sr": "7 O at 2.55 to 2.62 Å", "Rh": "4 O (1 at 1.91, 1 at 1.95 and 2 at 1.98 Å) [RhO₄ square]", "O1": "2 Rh at 1.98 Å (176° apart), 2 Sr at 2.56 and 2.62 Å and 2 Cs at 3.07 and 3.21 Å", "O2": "1 Rh at 1.95 Å, 3 Sr (1 at 2.55 and 2 at 2.59 Å) and 2 Cs at 3.21 Å", "O3": "1 Rh at 1.91 Å, 2 Sr at 2.57 Å and 3 Cs (1 at 2.95 and 2 at 3.18 Å)"}, "shortest_distances_of_other_pairs_Å": {"Sr–Rh": 3.27, "Rh–Rh": 3.42, "Cs–Rh": 3.6, "Cs–Cs": 3.76, "Sr–Sr": 3.78}, "lowest_mixture_of_other_formulas": [{"formula": "Cs4Rh3O6", "space_group": "C2/m", "share_of_atoms": 0.542, "formation_energy_eV_per_atom": -1.211, "structure_is_from": "our own calculations"}, {"formula": "Sr4RhO6", "space_group": "R-3c", "share_of_atoms": 0.458, "formation_energy_eV_per_atom": -2.512, "structure_is_from": "the Materials Project"}], "energy_above_that_mixture_meV_per_atom": 43}, "structure": {"cell": {"a": 13.633, "b": 3.962, "c": 8.323, "beta": 105.27}, "sites": [["Cs", "4i", 0.1428, 0, 0.0647], ["Sr", "4i", 0.152, 0, 0.573], ["Rh", "4i", 0.4928, 0, 0.7023], ["O", "4i", 0.0067, 0, 0.3053], ["O", "4i", 0.345, 0, 0.6266], ["O", "4i", 0.3619, 0, 0.2368]], "relaxed_in": "r²SCAN", "before_relaxation": {"source": "a calculated one from the Alexandria database", "space_group": "C2/m", "cell": {"a": 13.76, "b": 4.017, "c": 8.451, "beta": 105.33}, "sites": [["Cs", "4i", 0.1422, 0, 0.0661], ["Sr", "4i", 0.1511, 0, 0.5725], ["Rh", "4i", 0.4929, 0, 0.7021], ["O", "4i", 0.007, 0, 0.3069], ["O", "4i", 0.3442, 0, 0.626], ["O", "4i", 0.361, 0, 0.2361]]}}, "notes_on_the_results": {"notes": ["Through its 7 O, Sr shares edges with 5 Sr and 4 Rh, and a corner with 1 Rh. Through its 4 O, Rh shares edges with 4 Sr, and corners with 1 Sr and 2 Rh (Rh–O–Rh 176°). That count leaves out Cs."]}, "run_times": {"relaxation_and_ground_state": ["The learned potential PET-MAD, first guess at the structure, which DFT may not use (12 atoms): 15 s on 4 vCPUs (AMD EPYC).", "r²SCAN single point, 4 runs (12 atoms): from 21 s (60 k-points, spin-polarised) to 58 s (108 k-points, spin-polarised, light settings) on 4 vCPUs (Intel Xeon), summing to 2.3 min.", "r²SCAN single point, 17 runs (spin-polarised): from 5 s (12 atoms, 128 k-points, light settings) to 42 s (12 atoms, 480 k-points) on 16 vCPUs, summing to 4.1 min.", "r²SCAN relaxation, 7 runs (spin-polarised): from 26 s (12 atoms, 200 k-points, 7 steps) to 3.4 min (24 atoms, 240 k-points, 5 steps) on 16 vCPUs, summing to 11 min.", "r²SCAN single point with band energies (24 atoms, 240 k-points, bands at 176 k-points, spin-polarised): 1.7 min on 16 vCPUs (Intel Xeon).", "Together these used 4.5 vCPU-hours."]}}